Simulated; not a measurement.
{"formula": "PuCuZnP2", "space_group": "P3m1", "property": "magnetic ground state among collinear orders", "method": {"name": "r²SCAN", "program": "dft", "known_error": "On compounds of Ce, Yb and the actinides in our tests, it told rightly whether a magnet has a net moment or is an antiferromagnet in 29 of 41, and gave moments to 30 of 43 that have no magnetic order."}, "notes": ["The moments are spins alone, and a site's is that within a sphere whose radius is about 0.4 of its atom's shortest bond.", "The values with spin–orbit coupling rest on a further run, with no atom moved and the spins started along c. All the others leave it out. A small change in an actinide's spin doesn't show that the coupling matters little.", "A partly filled 5f shell has several states in r²SCAN, and a calculation can end in one that is up to 0.1 eV per atom above the lowest, with another gap and another ranking of the magnetic orders. In our tests, r²SCAN's volumes for metals with moments on plutonium ran from 6% too small to 10% too large.", "The moments on plutonium are the spins alone, without the orbital moment, which opposes the spin and is usually as large or larger. The real moments on plutonium, and their order, may be quite different, and in many such metals they vanish. With five 5f electrons plutonium's real moment is about 1 μB at most, and with six it is zero, so a larger spin here doesn't mean a larger real moment.", "The fillings of the 5f orbitals in these states weren't compared, so some of the difference between them may not be a coupling of the spins.", "DFT can miss strong correlation in the 5f bands of plutonium, so the real states at the Fermi level may be quite different.", "r²SCAN can give a metal moments that are too large, or that the real one lacks, and can choose the wrong order."], "caution": "Some of these results are doubtful; see the notes after them.", "structure": {"cell": {"a": 3.989, "c": 6.577}, "sites": [["Pu", "1a", 0, 0, 0], ["Cu", "1b", "1/3", "2/3", 0.3502], ["Zn", "1c", "2/3", "1/3", 0.6144], ["P", "1b", "1/3", "2/3", 0.7287], ["P", "1c", "2/3", "1/3", 0.2499]], "relaxed_in": "r²SCAN", "starting_structure": "a guess, made by putting other elements into another crystal's structure, and relaxing or resizing it with learned potentials"}, "values": {"magnetic_order": "antiferromagnetic", "kind_of_order_is_decided_in_this_method": true, "net_moment_μB_per_formula_unit": 0.0, "site_moments_μB": {"Pu": [4.75, -4.75]}, "with_spin_orbit": {"sizes_of_spin_moments_μB": {"Pu": 4.54}}, "without_it_on_the_same_k_points": {"sizes_of_spin_moments_μB": {"Pu": 4.75}}, "list_of_orders": [{"order": "the ground state's order (spins opposed in 2/3 of the Pu–Pu pairs at 3.98 Å, none at 6.55 Å and 2/3 at 6.89 Å)", "energy_meV_per_magnetic_atom": -16.8}, {"order": "spins opposed in 2/3 of the Pu–Pu pairs at 3.98 Å, half at 6.55 Å and 2/3 at 6.89 Å", "energy_meV_per_magnetic_atom": -15.8}, {"order": "spins opposed in 2/3 of the Pu–Pu pairs at 3.98 Å, half at 6.55 Å and 1/3 at 6.89 Å", "energy_meV_per_magnetic_atom": -13.6}, {"order": "spins opposed in 2/3 of the Pu–Pu pairs at 3.98 Å, none at 6.55 Å and 1/3 at 6.89 Å", "energy_meV_per_magnetic_atom": -13.3}, {"order": "parallel spins", "energy_meV_per_magnetic_atom": 0}]}, "ground_state": {"method": "r²SCAN", "program": "dft", "energy_above_hull_meV_per_atom": 0}, "notes_on_the_results": {"notes": ["By their coarse meshes of k-points, the list's energies can be several meV off.", "Spins are opposed in 2/3 of the Pu–Pu pairs at 3.99 Å. The spins form alternating (100) layers, 3.5 Å apart.", "This is the lowest state found from eight collinear starts. The list's distances and energies, per Pu, are from rougher runs with fewer k-points, on the structure relaxed from parallel spins. With the two compared states relaxed and with the full k-points, this state lies 23 meV per Pu below parallel spins. The list leaves out further states, from −12.5 up.", "In its magnetic order, a distortion strains the crystal by up to 1.4% and shifts atoms by up to 0.05 Å, which is averaged out in the structure that is given.", "The ground state's bands, in r²SCAN, touch or overlap only slightly, and that functional can close a real gap.", "Spin–orbit coupling takes the ground state's density of states at the Fermi level from 0.09 to 0.00 per eV per atom."]}}